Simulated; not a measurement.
{"formula": "SrYB12", "space_group": "P4/mmm", "property": "electric field gradients and quadrupole couplings", "method": {"name": "r²SCAN", "program": "dft", "known_error": "In our tests on 74 crystals, 83 quadrupole couplings of various elements lay typically 10% from the measured ones, and within 25% four times in five, though small ones can be far off."}, "notes": ["The gradients are for atoms at rest. Vzz is the tensor's principal value of largest size. A coupling is the size of eQVzz/h, for the isotope's tabulated quadrupole moment Q (Stone, IAEA, INDC(NDS)-0833, 2021). A site's number counts its element's sites in the structure's order."], "caution": "Some of these results are doubtful; see the notes after them.", "structure": {"cell": {"a": 4.132, "c": 8.275}, "sites": [["Sr", "1a", 0, 0, 0], ["Y", "1b", 0, 0, 0.5], ["B", "2h", 0.5, 0.5, 0.1023], ["B", "2h", 0.5, 0.5, 0.4013], ["B", "8t", 0.2007, 0.5, 0.2533]], "relaxed_in": "r²SCAN", "starting_structure": "a calculated one, made by putting other elements into a structure from the Materials Project or the Crystallography Open Database and relaxing it with the learned potential PET-OMat"}, "values": {"sites": {"Sr": {"Vzz_1e21_V_per_m2": 0.24, "asymmetry": 0.0, "isotope": "87Sr", "quadrupole_coupling_size_MHz": 1.76, "highest_NQR_line_MHz": 0.294}, "Y": {"Vzz_1e21_V_per_m2": -0.18, "asymmetry": 0.0}, "B1": {"Vzz_1e21_V_per_m2": -1.04, "asymmetry": 0.0, "Vzz_axis": "along c (towards a neighbouring B)", "isotope": "11B", "quadrupole_coupling_size_MHz": 1.02, "highest_NQR_line_MHz": 0.51}, "B2": {"Vzz_1e21_V_per_m2": -1.26, "asymmetry": 0.0, "Vzz_axis": "along c (towards a neighbouring B)", "isotope": "11B", "quadrupole_coupling_size_MHz": 1.23, "highest_NQR_line_MHz": 0.617}, "B3": {"Vzz_1e21_V_per_m2": -1.16, "asymmetry": 0.02, "Vzz_axis": "at right angles to c (towards a neighbouring B)", "isotope": "11B", "quadrupole_coupling_size_MHz": 1.14, "highest_NQR_line_MHz": 0.571}}}, "ground_state": {"method": "r²SCAN", "program": "dft", "energy_above_hull_meV_per_atom": 0, "magnetic_order": "none"}, "notes_on_the_results": {"notes": ["By Löwdin's projections, B1's p orbital along the axis of Vzz holds 0.91 electrons, and the two across it 0.78 each on average; B2's p orbital along the axis of Vzz holds 0.94 electrons, and the two across it 0.80 each on average; B3's p orbital along the axis of Vzz holds 0.92 electrons, and the two across it 0.79 each on average. These counts move charge from anions to cations, so they compare only between sites with like neighbours, and to about 0.03 electron. In our tests an imbalance of under 0.2 electron followed the gradient poorly.", "At Sr and Y, a coarser mesh of k-points may change the gradient by up to a quarter, or by 0.04 × 10²¹ V/m² where it is small."]}, "run_times": {"this_property": ["r²SCAN single point with electric field gradients (14 atoms, 1,280 k-points): 5 s on 16 vCPUs (AMD EPYC).", "r²SCAN single point with electric field gradients (14 atoms, 576 k-points): 8 s on 4 vCPUs (AMD EPYC).", "r²SCAN single point (14 atoms, 576 k-points): 12 s on 4 vCPUs (AMD EPYC).", "Together these used 2.7 vCPU-minutes."]}}